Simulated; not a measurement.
{"formula": "SrCaPtAl", "space_group": "R3m", "property": "optical response and colour of a metal", "method": {"name": "r²SCAN+rVV10", "program": "dft", "known_error": "In our tests on 21 metals, its reflectance near 633 nm missed the measured one by 4 percentage points in the median, but by 19 to 28 in copper, TiN and AuAl₂, and in an earlier test by 38 in VN."}, "notes": ["The spectrum is that of independent particles, without local fields or spin–orbit coupling. The free electrons' damping isn't calculated, but taken as 0.1 eV. The transitions between bands are smeared by 0.1 eV, and their lifetimes, which would smooth peaks and dips, are left out.", "A reflectance is a flat surface's at normal incidence, and the colour is that of its mirror reflection in daylight. They and ε are means over polarisations. The film is free-standing and has that mean ε, and the sunlight is AM1.5G. The sphere is far smaller than the wavelength, and a value for a range is a mean over photon energy. The dip is the lowest clear local minimum from 390 to 750 nm, and its place is only rough.", "Local fields would change ε most for light polarised perpendicular to its layers.", "The lowest plasmon is taken as the first energy at which ε₁ rises through zero with an ε₂ under 2, or under 5 if that zero is sharp. The strongest peak of energy loss can lie far higher."], "values": {"unscreened_plasma_energy_of_free_electrons_eV": 4.16, "least_unscreened_plasma_energy_over_polarisations_eV": 3.55, "polarisation_of_plasmon_and_onset": "across c", "lowest_plasmon_eV": 7.79, "interband_onset_eV": null, "reflectance_percent": {"450 nm": 53, "550 nm": 54, "633 nm": 61, "650 nm": 62}, "permittivity_at_633_nm": {"ε1": -6.9, "ε2": 7.3}, "dip_in_reflectance": {"wavelength_nm": 510, "reflectance_percent": 49}, "interband_ε2": {"0.5 eV": 94, "0.75 eV": 23, "1 eV": 10, "1.25 eV": 9.8, "1.5 eV": 8.9, "2 eV": 6.9, "3 eV": 2.7, "5 eV": 3.7}, "plasmonic_quality_−ε1/ε2_at_633_nm": 0.94, "colour_CIELAB": {"L*": 79, "a*": 5, "b*": 2, "C*": 6}, "sunlight_absorbed_by_an_opaque_piece_percent": 35, "daylight_through_a_10_nm_film_percent": 52, "width_of_hyperbolic_range_eV": 0.0, "absorption_of_a_small_sphere_in_water_um2_per_um3": {"400 to 700 nm": 47, "700 to 1350 nm": 10}, "mean_interband_ε2_from_800_to_2500_nm": 21}, "structure": {"cell": {"a": 4.301, "c": 23.384}, "sites": [["Sr", "3a", 0, 0, 0], ["Ca", "3a", 0, 0, 0.1756], ["Pt", "3a", 0, 0, 0.4266], ["Al", "3a", 0, 0, 0.7603]], "relaxed_in": "r²SCAN+rVV10", "starting_structure": "a calculated one from the Alexandria database"}, "ground_state": {"method": "r²SCAN+rVV10", "program": "dft", "energy_above_hull_meV_per_atom": 76, "magnetic_order": "none"}, "notes_on_the_results": {"notes": ["The free electrons' plasma energy is 4.16 eV (4.4 across c and 3.6 along c). The plasmon is given for light polarised across c, where the crystal conducts best. That polarisation's ε₁ first rises through zero at 3.47 eV, but with an ε₂ of 2.5 that is too damped to count as a plasmon. With such a loss a zero counts only if its width is under a fifth of its energy, and this one's width is 0.97 eV. The lowest zero that is sharp, or has little loss, is the plasmon at 7.79 eV. By axis, the lowest plasmons are: 7.79 eV (a zero at 3.47 eV is too damped) across c and 2.35 eV along c.", "Up to 8 eV, the mean ε₂ of the transitions between bands has local peaks of 3.8 at 3.7 eV and 3.7 at 4.9 eV. For light polarised across c, the ε₂ of the transitions between bands is already over 1 at 0.3 eV, the lowest energy that is looked at, so no onset is given. A clear window, in which it stays under 1 just above the plasmon, is looked for only where the plasmon lies under 5 eV.", "At 633 nm, by axis, ε is −8.8 + 9.3i across c and −3.0 + 3.4i along c. Depending on the polarisation, it reflects 66% across c and 52% along c, a contrast of 14 points.", "Between 0.5 and 5 eV, a small sphere of it in water absorbs with its most prominent peak at 3.07 eV, where its cross-section for each volume is 111 μm² per μm³ and ε is −3.1 + 2.1i for the polarisation that absorbs most. The sphere's plasmon needs ε₁ near −3.5 and a small ε₂.", "From 4.83 eV to 6.00 eV, ε₁ is negative for one polarisation and positive for another, and that is the widest of several such stretches. But to count as hyperbolic it has to be larger in size than ε₂ in both, and no such range is 0.05 eV wide. Within that stretch it comes nearest at 5.16 eV, where ε is −0.70 + 2.9i across c and 0.99 + 4.0i along c."]}, "run_times": {"this_property": ["r²SCAN+rVV10 single point with independent-particle optics (4 atoms, 500 k-points, 71 bands, k·p interpolation between the k-points): 44 s on 4 vCPUs (AMD EPYC)."]}}